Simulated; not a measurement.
{"formula": "K4N2Br3", "space_group": "C2/c", "property": "orbital make-up of the electronic states", "method": {"name": "r²SCAN+rVV10, with Löwdin's projections of the states", "program": "our DFT code", "known_error": "In our tests on 61 crystals, our DFT code and VASP agreed within 0.05 eV on a centre and 1 point on a share nine times in ten, but another choice of orbitals often changes a share by 10 to 60% of itself, and typically moves a centre by 0.1 eV, or by 0.3 for an early metal's d and 0.7 for a metal's p."}, "notes": ["Our DFT code projects the states on free atoms' orbitals, made orthogonal by Löwdin's method, and our own script averages over energy, so counts and shares are approximate.", "A shell's centre is the mean energy of the middle 80% of its filled states, over all its element's atoms, and its marks are the means around their 10% and 90% points. Its count includes its share of the bonds, so a formally empty shell has one too.", "What a shell has below the lowest energy that is counted, as in the 2s bands of N, O and F, is left out, so its count can be short.", "Energies are from the valence-band top, and states are counted down to −12 eV, or −17 for K 3p. A shell may have gaps between its marks, so its centre is a mean and needn't be a level. Weight in a distant band can pull a mark far out, and the centre too.", "The shares of the highest filled and the lowest empty state are means over any states that are degenerate with them. Those within 0.3 eV can differ, since a flatter band nearby can outweigh that state.", "The rest of the states lies in shells that aren't named, such as most elements' outer s, or in no orbital, as between the atoms. Most metals' empty p shells aren't projected on, so their neighbours' counts and shares take in part of that weight.", "These states are calculated without spin–orbit coupling, which would split Br 4p.", "The remaining notes are on the crystal's structure and ground state.", "r²SCAN+rVV10 can choose the wrong magnetic order, or give one to a crystal that really has none."], "caution": "The crystal's structure or ground state is in some doubt; see the notes after the results.", "values": {"filled_shells": {"K 3p": {"electrons_per_atom": 6.0, "centre_eV": -15.41, "lower_mark_eV": -15.6, "upper_mark_eV": -15.2}, "N 2p": {"electrons_per_atom": 3.4, "centre_eV": -6.93, "lower_mark_eV": -9.4, "upper_mark_eV": -1.9}, "Br 4p": {"electrons_per_atom": 5.8, "centre_eV": -4.31, "lower_mark_eV": -4.7, "upper_mark_eV": -4.0}}, "shares_within_0.3_eV_of_the_valence_band_top_percent": {"N 2p": 88, "the rest": 12}, "shares_within_0.3_eV_of_the_conduction_band_bottom_percent": {"N 2p": 90, "the rest": 10}, "shares_of_the_highest_filled_state_percent": {"N 2p": 88, "Br 4p": 1, "the rest": 11}, "shares_of_the_lowest_empty_state_percent": {"N 2p": 88, "the rest": 11}, "other_spins_edge_below_the_valence_band_top_eV": 3.49, "other_spins_edge_above_the_conduction_band_bottom_eV": 0.28, "top_and_bottom_have_opposite_spins": false}, "structure": {"cell": {"a": 15.352, "b": 8.781, "c": 8.165, "beta": 92.59}, "sites": [["K", "8f", 0.0506, 0.226, 0.0116], ["K", "8f", 0.2193, 0.4268, 0.303], ["N", "8f", 0.2243, 0.2908, 0.968], ["Br", "4e", 0, 0.5114, 0.25], ["Br", "8f", 0.1321, 0.1023, 0.3876]], "relaxed_in": "r²SCAN+rVV10", "starting_structure": "a calculated one from the Alexandria database"}, "ground_state": {"method": "r²SCAN+rVV10", "program": "our DFT code", "energy_above_hull_meV_per_atom": 63, "magnetic_order": "ferromagnetic", "kind_of_order_is_decided_in_this_method": false}, "notes_on_the_results": {"notes": ["The highest energy at which K 3p holds most of the states is −15.15 eV, and the next band begins 3.90 eV above that.", "The remaining notes are on the crystal's structure and ground state.", "The magnetic order is undecided, since the lowest states are too close to rank with confidence.", "Where a spin is spread over several atoms, as here, the gap in r²SCAN+rVV10 was typically about half of HSE06's in our tests."]}, "run_times": {"this_property": ["Our DFT code, r²SCAN+rVV10 single point with density of states (18 atoms, 4×4×4 k-mesh, 448-point k-mesh for the density of states, spin-polarised): 7.4 min on 16 vCPUs (Intel Xeon)."]}}